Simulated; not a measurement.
{"formula": "MnH2CPO6", "space_group": "C2/m", "property": "magnetocrystalline anisotropy and orbital moments", "method": {"name": "r²SCAN with spin–orbit coupling, in the projected form, by second variation", "program": "dft", "known_error": "On insulators with first-row d³ or high-spin d⁵ ions in our tests, it missed the measured anisotropy by up to 0.35 meV per magnetic atom. On eight of those in the DFT code, second variation missed by up to 0.13 meV, which was half of that crystal's measured value, and gave the wrong sign for one with a tiny anisotropy. r²SCAN has no unique form for spins that can tilt. On 60 random magnets with small cells, in the DFT code but with older PAW data and coarser k-meshes, the spin–orbit part in its multicollinear form, which we trust less, differed from the projected form's by a median of 21%, and had the other sign for 6. In the projected form, second variation came within 10% of self-consistent runs for 56 of the 58 of those that had both."}, "notes": ["The anisotropy is for 0 K, and includes the dipolar energy.", "An element's sites are numbered as they come in the structure.", "The remaining notes are on the crystal's structure and ground state.", "In our tests on oxides of divalent Mn or Ni, the gap in r²SCAN with a U was mostly too narrow, by up to 1.8 eV.", "r²SCAN+U can choose the wrong magnetic order, or give one to a crystal that really has none."], "structure": {"cell": {"a": 5.999, "b": 15.053, "c": 5.517, "beta": 111.87}, "sites": [["Mn", "4g", 0, 0.1922, 0], ["H", "8j", 0.2213, 0.4049, 0.3228], ["C", "4i", 0.103, 0, 0.9478], ["P", "4h", 0, 0.329, 0.5], ["O", "8j", 0.1114, 0.2758, 0.7503], ["O", "8j", 0.1787, 0.0744, 0.9106], ["O", "8j", 0.2084, 0.39, 0.4926]], "relaxed_in": "r²SCAN+U (U = 1.7 eV on Mn)", "starting_structure": "a measured one from the Crystallography Open Database"}, "values": {"anisotropy_constant_MJ_per_m3": 0.12, "anisotropy_energy_meV_per_magnetic_atom": 0.088, "easy_axis": "[1 0 0.02]", "hard_axis": "[103]", "direction_is_clear_of_the_known_error": false}, "ground_state": {"method": "r²SCAN+U", "program": "dft", "energy_above_hull_meV_per_atom": 25, "magnetic_order": "antiferromagnetic"}, "notes_on_the_results": {"notes": ["In the calculated order, spins are parallel out to 3.47 Å, and opposed in all of the Mn–Mn pairs at 5.49 Å and in all at 5.52 Å. The real crystal's pattern can be another.", "Spin–orbit coupling is added to the collinear state by second variation. In r²SCAN the spin moments within atomic spheres are Mn ±4.25, O1 ±0.04 μB. This calculation leaves out the U, so its moments and gap differ from the ground state's. Without spin–orbit coupling, and on a rough k-mesh, the gap is about 2.7 eV.", "The easiest direction comes out as [1 0 0.02]. Spins along b cost 0.088 meV per magnetic atom more, and along [103], the hardest, 0.138. The barrier between the first two is K = 0.122 MJ/m³. In our tests on insulators semilocal functionals have missed by as much as this K, so which direction is easiest is in some doubt.", "In meV per magnetic atom, the energy along b less that along [1 0 0.02] is made of +0.025 from spin–orbit coupling in second variation and +0.063 from the dipolar fields between the atoms (without a sample's shape). Half the change in each element's spin–orbit energy is Mn +0.027, H +0.000, C +0.000, P +0.000, O −0.002. That splits what two elements cause together equally between them, and would add up to the first part if second order were exact.", "Orbital moments projected on orthogonalised (Löwdin) atomic orbitals are all under 0.002 μB.", "The dipolar part is summed over the spin density of the run without spin–orbit coupling. It leaves out each atom's field on itself, taking an atom to be all the points that lie nearest to it. With touching spheres as the atoms, it would be +0.060 meV per magnetic atom, in place of +0.063.", "In its projected form, r²SCAN sees the spin density only along the direction that is being tested, so a tilt of the spins away from that direction has no exchange field.", "The finest k-mesh has 192 points, with a smearing of 0.05 eV. The directions are compared by their free energies at that smearing. The PAW data and the cutoff, of 594 eV, are the defaults of the DFT code."]}, "run_times": {"this_property": ["r²SCAN single point (44 atoms, 24 k-points, spin-polarised): 35 s on 8 vCPUs (Intel Xeon).", "NumPy and SciPy, dipolar sum over the spin density: 40 s on 8 vCPUs (Intel Xeon).", "r²SCAN single point with force-theorem magnetic anisotropy, continued from the converged state, 2 runs (44 atoms, 24 k-points, spin-polarised): 3.1 min and 7.3 min (192-point k-mesh for the non-self-consistent bands) on 8 vCPUs (Intel Xeon).", "Together these used 93 vCPU-minutes."]}}